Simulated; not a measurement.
{"what": "The passage of one Zr atom through graphene with a 21.8° tilt boundary of pentagons and heptagons.", "series": ["Metals through graphene with a 21.8° tilt boundary of pentagons and heptagons (the metal changes)", "Zr through openings in graphene (the opening changes)"], "method": "Plane-wave PAW DFT in our DFT code, with a smooth cutoff about 390 eV, Gaussian smearing of 0.05 eV, a dipole correction and a search for lower electronic states at each minimum and top. Structures, and every value that names no other method, are from r²SCAN+rVV10 on a shifted 2×2 k-mesh, at its own lattice constant. The values of HSE06+rVV10, rev-vdW-DF2, RPBE are single points at those structures, and not their own minima or saddles. HSE06's rVV10 has our DFT code's own fitted damping. RPBE has no dispersion. Each value under energies includes the change that r²SCAN+rVV10 gave on a shifted 4×4 k-mesh. The periodic cell is neutral, with one guest, and the sheet free-standing, with no substrate, metal film or field. Energies are static, with no zero-point or thermal terms, and with collinear spin and no spin–orbit coupling.", "search": "The learned potential PET-MAD-S 1.6 proposed the structures: it dropped the atom on up to ten spots of each face (or of one, where they're alike) and put it at 16 random places in the sheet, all within 2.3 Å of the defect's middle, and relaxed 15 ways through, of which 1 had its minima relaxed in DFT. The minima and tops given here were then relaxed in r²SCAN+rVV10, with every atom free and the cell fixed, the tops by a climbing elastic band. The atom was also dropped into the widest channel in r²SCAN+rVV10 itself. The path is the lowest over all those hops, which may be joined through copies by symmetry. Hops that looked far lower than the highest weren't climbed. No path was tried on which the atom stays behind in place of one of the sheet's, so a lower route may exist.", "lab_check": "The barriers are unchecked, as we found no measured one for a metal's passage through a known opening. Against related measurements, mostly on supported sheets or bulk crystals, r²SCAN+rVV10 missed two of our marks. Taking a top under the free atom's energy plus 0.3 eV as passable, it gave 4 of 5 reported outcomes (3 of them inferred with DFT's help), but not the only one that was blocked, Au at bilayer silica. For K on graphene it gave a binding 46% (0.46 eV) stronger, and a height just over 7% lower, than those on graphite, against marks of 25% and 7%. It met our marks on 6 bond lengths in graphene's holes (1.2% off on average; 4 are EXAFS fits of N-doped carbon powders) and on adatoms' sites and magnetism (5 of 6 right, but not Co's site).", "known_errors": "The search can miss a lower path or minimum. A second one, with other random starts and twice the effort, moved 5 of 58 random cases' barriers by over 0.1 eV: one down by 0.4 eV (53%), and four up by 8 to 14%. Another learned potential led DFT to a barrier over 0.1 eV lower in 2 of 27 (by 4 to 5%), and to such a deeper minimum in 1 of 28 (by 7% of its binding). Cells about twice as large moved 10 barriers by 0.05 eV on average (1.5% of their mean, but 45% of the smallest), and their binding energies by up to 7%, though the cases that depend most on the k-mesh weren't among them. In 4 cases VASP, on the same structures, differed by up to 0.02 eV in the barrier (at most 8%) and up to 0.13 eV in the binding energy (29% of that one).", "definitions": "A minimum counts if the guest has pulled none of the sheet's atoms from its place and lies within 3.1 Å of the defect's axis, or else only where no other was found. A landing is the lowest such one that an atom dropped from that side relaxed into, which can lie within the sheet, or at which the proposed paths stopped at over 0.5 Å from the middle on that side, if the way from there has the same top. A barrier is the path's top over that landing, so it leaves out the energy to get away again afterwards. The binding energy is the free atom's and the empty sheet's, less that of the deepest minimum that counts, which needn't lie on the path. A height is over the sheet's middle plane, as that lies about the atom. The solid metal is hcp Zr.", "empty_sheet": {"cell": "C96", "unstrained_lattice_constant_A": 2.455, "faces_are_alike": true, "widest_straight_channel_radius_to_the_nuclei_A": 1.54, "buckling_A": 0.11, "cell_moment_muB": {"r²SCAN+rVV10": 0.0, "HSE06+rVV10": 0.0, "rev-vdW-DF2": 0.0, "RPBE": 0.0}, "work_function_of_the_upper_face_eV": 4.41, "about": "The cell holds two opposed boundaries, 9.7 Å apart, and its sides were relaxed before the guest came."}, "free_atom_moment_muB": {"r²SCAN+rVV10": 4.0, "HSE06+rVV10": 4.0, "rev-vdW-DF2": 2.0, "RPBE": 2.0}, "energies": {"barrier_from_above_eV": {"r²SCAN+rVV10": 5.24, "HSE06+rVV10": 5.74, "rev-vdW-DF2": 4.98, "RPBE": 4.8}, "binding_energy_eV": {"r²SCAN+rVV10": 3.01, "HSE06+rVV10": 3.36, "rev-vdW-DF2": 3.24, "RPBE": 2.54}, "top_over_the_free_atom_eV": {"r²SCAN+rVV10": 2.23, "HSE06+rVV10": 2.38, "rev-vdW-DF2": 1.74, "RPBE": 2.26}, "deepest_minimum_over_the_solid_metal_eV": {"r²SCAN+rVV10": 2.95}, "top_over_the_solid_metal_eV": {"r²SCAN+rVV10": 8.19}, "deepest_minimum_over_an_adatom_on_the_perfect_sheet_eV": {"r²SCAN+rVV10": -1.14, "HSE06+rVV10": -1.35, "rev-vdW-DF2": -1.09, "RPBE": -1.15}, "top_over_an_adatom_on_the_perfect_sheet_eV": {"r²SCAN+rVV10": 4.1, "HSE06+rVV10": 4.39, "rev-vdW-DF2": 3.89, "RPBE": 3.64}}, "agreement": {"barrier_from_above": "The 4 functionals span 0.94 eV (18% of r²SCAN+rVV10's value), and agree on the sign.", "binding_energy": "The 4 functionals span 0.82 eV (27% of r²SCAN+rVV10's value), and agree on the sign.", "top_over_the_free_atom": "The 4 functionals span 0.64 eV (29% of r²SCAN+rVV10's value), and agree on the sign."}, "rates": {"about": "log₁₀ of the passages a second of an atom at the upper landing, by Arrhenius's law with an assumed, and not calculated, attempt frequency of 10¹³ per second. It leaves out getting away on the far side, and the atom's leaving by easier ways.", "at_100_C": {"r²SCAN+rVV10": -57.8, "HSE06+rVV10": -64.5, "rev-vdW-DF2": -54.3, "RPBE": -51.8, "spread_in_decades": 12.7}, "at_400_C": {"r²SCAN+rVV10": -26.2, "HSE06+rVV10": -30.0, "rev-vdW-DF2": -24.3, "RPBE": -22.9, "spread_in_decades": 7.0}}, "landing_from_above": {"height_A": 1.65, "nearest_neighbours_A": {"C": [2.33, 2.33, 2.34, 2.39, 2.39, 2.41, 2.42]}, "guest_hirshfeld_moment_muB": 1.23, "guest_bader_charge_e": 1.4, "largest_move_of_a_sheet_atom_A": 0.43, "cell_moment_muB": {"r²SCAN+rVV10": 2.0, "HSE06+rVV10": 2.0, "rev-vdW-DF2": 1.91, "RPBE": 1.95}, "about_the_moments": "On the finer k-mesh r²SCAN+rVV10 gives the cell 1.53 μB, so these moments, and the splitting of any levels, come partly from the coarser one.", "work_function_of_the_upper_face_eV": 3.8}, "top_of_the_path": {"height_A": 0.75, "nearest_neighbours_A": {"C": [2.08, 2.12, 2.15, 2.25, 2.4, 2.51, 2.63]}, "guest_hirshfeld_moment_muB": 0.04, "guest_bader_charge_e": 2.09, "sheet_bonds_opened": ["C–C from 1.49 to 3.26 Å", "C–C from 1.43 to 3.04 Å"], "largest_move_of_a_sheet_atom_A": 1.98, "cell_moment_muB": {"r²SCAN+rVV10": 1.05, "HSE06+rVV10": 1.01, "rev-vdW-DF2": 1.01, "RPBE": 1.03}, "about_the_moments": "On the finer k-mesh r²SCAN+rVV10 gives the cell 1.74 μB, so these moments, and the splitting of any levels, come partly from the coarser one.", "work_function_of_the_upper_face_eV": 4.27, "energy_of_bending_the_sheet_alone_eV": 11.62}, "path": {"about": "From above to below, in r²SCAN+rVV10, without the finer mesh. Energies count from the landing from above, and the images' include the smearing's entropy.", "steps": [{"minimum_eV": 0.0, "height_A": 1.65, "nearest_neighbours_A": {"C": [2.33, 2.33, 2.34, 2.39, 2.39, 2.41, 2.42]}}, {"hop": "climbed", "top_eV": 5.24, "images_height_A": [1.65, 1.66, 1.63, 0.75, -1.03, -1.32, -1.7, -1.67, -1.65], "images_eV": [0.0, 0.23, 3.71, 5.24, 4.26, 4.41, 0.35, 0.05, 0.0], "images_cell_moment_muB": [2.0, 2.0, 0.1, 1.1, 0.0, 0.9, 2.0, 2.0, 2.0], "its_dips_relaxed": [{"minimum_eV": 4.11, "height_A": -1.21, "nearest_neighbours_A": {"C": [2.07, 2.12, 2.19, 2.23, 2.47, 2.51, 2.58]}}]}, {"minimum_eV": 0.0, "height_A": -1.65, "nearest_neighbours_A": {"C": [2.33, 2.33, 2.34, 2.39, 2.39, 2.41, 2.42]}}], "crosses_this_far_from_the_axis_A": 1.1}, "structures": {"about": "Cartesian positions in Å, from r²SCAN+rVV10, of the guest and of 24 of the sheet's atoms about its way.", "cell": [[13.051, 0.0, 0.0], [0.0, 19.346, 0.0], [0.0, 0.0, 14.0]], "empty": ["C -2.78 1.10 0.05", "C -1.43 0.72 0.05", "C 0.95 1.38 0.04", "C -0.44 1.71 0.04", "C 1.84 2.52 0.03", "C 1.38 3.87 0.01", "C -0.92 3.08 0.02", "C 3.74 -1.10 0.05", "C 3.26 2.38 0.04", "C 3.26 -2.38 0.04", "C -2.31 -3.41 0.02", "C 2.89 0.00 0.06", "C 1.50 0.00 0.05", "C 3.74 1.10 0.05", "C 1.84 -2.52 0.03", "C -0.44 -1.71 0.04", "C 0.95 -1.38 0.04", "C -0.92 -3.08 0.02", "C 0.00 -4.16 0.01", "C 1.38 -3.87 0.01", "C -1.43 -0.72 0.05", "C -3.64 0.00 0.06", "C -2.78 -1.10 0.05", "C -3.27 -2.38 0.04"], "landing_from_above": ["Zr -0.11 0.00 1.39", "C -2.82 1.11 -0.31", "C -1.45 0.72 -0.38", "C 0.96 1.39 -0.23", "C -0.45 1.72 -0.26", "C 1.86 2.54 -0.13", "C 1.39 3.87 -0.05", "C -0.93 3.10 -0.12", "C 3.75 -1.11 -0.22", "C 3.26 2.39 -0.15", "C 3.26 -2.39 -0.15", "C -2.32 -3.42 -0.11", "C 2.92 0.00 -0.26", "C 1.52 0.00 -0.29", "C 3.75 1.11 -0.22", "C 1.86 -2.54 -0.14", "C -0.45 -1.72 -0.27", "C 0.96 -1.39 -0.23", "C -0.93 -3.10 -0.13", "C 0.00 -4.17 -0.05", "C 1.39 -3.87 -0.06", "C -1.45 -0.72 -0.38", "C -3.66 0.00 -0.30", "C -2.82 -1.11 -0.31", "C -3.28 -2.38 -0.18"], "top_of_the_path": ["Zr 0.98 -0.48 0.11", "C -2.79 1.11 0.50", "C -1.43 0.73 0.67", "C 0.95 1.58 0.59", "C -0.45 1.80 0.61", "C 1.84 2.60 0.20", "C 1.38 3.93 0.22", "C -0.96 3.14 0.41", "C 3.84 -1.13 -0.86", "C 3.22 2.37 -0.15", "C 3.34 -2.43 -0.78", "C -2.33 -3.43 0.15", "C 2.99 -0.02 -1.12", "C 1.82 -0.37 -1.88", "C 3.70 1.13 -0.60", "C 1.94 -2.67 -0.99", "C -0.52 -1.83 0.59", "C 1.35 -1.63 -1.79", "C -0.94 -3.12 0.19", "C 0.00 -4.15 -0.16", "C 1.39 -3.89 -0.47", "C -1.46 -0.77 0.62", "C -3.65 0.00 0.38", "C -2.82 -1.11 0.42", "C -3.28 -2.38 0.24"]}, "run_times": ["relaxation with r²SCAN+rVV10 in our DFT code (2 atoms): 4 s on 8 vCPUs (AMD EPYC).", "starting structures, relaxed by the learned potential PET-MAD-S 1.6 (96 atoms): 95 s on 4 vCPUs (AMD EPYC).", "relaxation with r²SCAN+rVV10 in our DFT code (96 atoms): 37 s on 16 vCPUs (AMD EPYC).", "r²SCAN+rVV10 relaxations in our DFT code, with searches for lower electronic states, 8 runs (96 to 97 atoms): 43 to 371 s each on 16 vCPUs (AMD EPYC, Intel Xeon).", "a search for resting places and paths, by the learned potential PET-MAD-S 1.6 (97 atoms): 1,249 s on 8 vCPUs (Intel Xeon).", "r²SCAN+rVV10 climbing elastic band in our DFT code, with a search for lower electronic states at its top (97 atoms): 1,734 s on 16 vCPUs (AMD EPYC).", "single points in our DFT code, with searches for lower electronic states, by r²SCAN+rVV10, rev-vdW-DF2, RPBE, 4 runs (1 to 97 atoms): 99 to 481 s each on 16 vCPUs (AMD EPYC).", "HSE06+rVV10 single point in our DFT code, started from r²SCAN+rVV10's, with searches for lower electronic states, 4 runs (1 to 97 atoms): 13 to 36 s each on one H200.", "single points in our DFT code, with searches for lower electronic states, by r²SCAN+rVV10 (96 atoms): 277 s on 16 vCPUs (AMD EPYC).", "r²SCAN+rVV10 single points of the free atom in our DFT code, from 2 starts of its spin, with searches for lower electronic states (1 atoms): 224 s on 8 vCPUs (Intel Xeon).", "rev-vdW-DF2 single points of the free atom in our DFT code, from 2 starts of its spin, with searches for lower electronic states (1 atoms): 248 s on 8 vCPUs (Intel Xeon).", "RPBE single points of the free atom in our DFT code, from 2 starts of its spin, with searches for lower electronic states (1 atoms): 140 s on 8 vCPUs (Intel Xeon).", "HSE06+rVV10 single points of the free atom in our DFT code, from 2 starts of its spin, with searches for lower electronic states (1 atoms): 227 s on 8 vCPUs (AMD EPYC).", "r²SCAN+rVV10 relaxation of the solid metal in our DFT code (2 atoms): 18 s on 8 vCPUs (Intel Xeon)."]}